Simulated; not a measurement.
{"material": "A free film of polar orthorhombic (Pca2₁) ZrO2 with (101) faces, 8 layers of cations thick, at its crystal's own lattice, with 3 × (H2O taken up) on each face of the cell", "series": ["A free film of polar orthorhombic (Pca2₁) ZrO2 with (101) faces, 8 layers of cations thick, at its crystal's own lattice, with both faces ended alike. What changes is the ending.", "A free film of polar orthorhombic (Pca2₁) ZrO2 with (101) faces, 8 layers of cations thick, at its crystal's own lattice, with 3 × (H2O taken up) on each face of the cell. What changes is what cancels the polarisation's bound charge.", "A free film of a compound in the phase polar orthorhombic (Pca2₁) with (101) faces, 8 layers of cations thick, at its crystal's own lattice, with 3 × (H2O taken up) on each face of the cell. What changes is the compound.", "A free film of ZrO2 with faces that come from the fluorite cube's {110}, 8 layers of cations thick, at its crystal's own lattice, with 3 × (H2O taken up) on each face of the cell. What changes is the phase and its face.", "A free film of polar orthorhombic (Pca2₁) ZrO2 with (101) faces, 8 layers of cations thick, at its crystal's own lattice, with n × (H2O taken up) on each face of the cell. What changes is the number n."], "method": "Plane-wave PAW DFT in VASP 6.6.1, with static nuclei and a 600 eV cutoff, on a neutral periodic film of Zr16O38H12 with 14 Å of vacuum and a dipole correction. It was cut from the crystal's r²SCAN+rVV10 structure (indexed on a cell of 5.273, 5.062 and 5.085 Å at 90.0°, 90.0° and 90.0°), with a face of 5.062 × 7.325 Å at 90.0°. Energies are on a 2×1 k-mesh that is shifted off Γ. Levels are on a 2×2 one with Γ, which can miss a band's edge, and so are HSE06's energies, as differences from r²SCAN+rVV10's. One-shot HSE06 is HSE06's energy and levels on r²SCAN+rVV10's orbitals, without self-consistency. There is no vibrational energy, substrate or electrode. The learned potential PET-MAD, with an electrostatic term of ours, relaxed 1765 arrangements of a face on 2 cuts of the crystal, with the inside held, and then 103 whole films. It also relaxed 10 starts made from the forms that like films take at another thickness or strain, in a smaller cell or in a like compound. This film comes from such a start. With steps from PET-MAD, r²SCAN+rVV10 relaxed 8 structures, and this is the lowest that keeps the phase. The others ended +0.15, +0.20, +0.25, +0.29, -0.39, +0.46 and -1.41 eV from it. No larger cell was searched, and no other phase unless this film or a like one fell into it. Every atom was free, with no symmetry. The other functionals' values are single points on that structure and on its crystal's. By our own marks, a film keeps its phase if at most a twentieth of its middle layers' bonds break, as few are new, and as vectors they lie within 0.35 Å of the crystal's on average. A bond that moves by over 1.2 Å counts as broken.", "known_errors": ["r²SCAN+rVV10's adsorption energies of water, with no vibrations, against 10 heats measured on oxides' powders: 39% off on average (our mark is 25%), and 10 are too large in size; the changes between them are 59% off (mark 50%), and 26 of 33 go the right way. This missed our marks.", "r²SCAN+rVV10's adsorption energies of water and ammonia, with no vibrations, against 6 from thermal desorption off single faces of TiO2 and MgO: 24% off on average (our mark is 25%), and 5 are too large in size; the changes between them are 40% off (mark 50%), and 6 of 6 go the right way. This met our marks.", "r²SCAN+rVV10's surface energies with water, against 7 measured on powders: 62% off on average (our mark is 25%), and 0 are too large in size; the changes between them are 92% off (mark 50%), and 13 of 17 go the right way. This missed our marks.", "The crystals' ionisation energies in HSE06, one-shot or self-consistent, against 9 from photoemission on oxides and GaN: 7% off on average (our mark is 10%), and 3 are too large in size; the changes between them are 71% off (mark 50%), and 24 of 27 go the right way. This missed our marks.", "A search with twice the effort, from another seed, found a lower form, by over 0.02 J/m², in 3 of 34 films with an ending or moved ions that keep their phase. The largest gain was 0.09 J/m², or 8% of their mean surface energy.", "The records give the forms so found, but a film with no such start may have missed as much.", "With hydrogen on the faces, the levels depend on which of several nearly tied arrangements is lowest. In 33 of our first 94 watered films with several forms, those within 0.1 eV of each other differed by over 0.5 eV in the vacuum's step, and by up to 1.9 eV, or 30% of an ionisation energy.", "In PBEsol, Quantum ESPRESSO's energies for each area differ from VASP's by 1.1% on average, in 82 of our bare films.", "On average over the 319 of our bare ZrO2 films that had both, one-shot HSE06 differs from self-consistent HSE06 by 0.2% in the energy for each area, +0.05 eV (+0.6%) in the ionisation energy and +0.12 eV (+2.4%) in the gap."], "doubts": ["Some of these results are doubtful; see the notes after them."], "thickness_at_the_crystal's_density_nm": 1.46, "r²SCAN+rVV10_phase": "Of the 81 bonds that its middle has as cut, it has broken 0, and it has made 1 new. As vectors they lie 0.20 Å from the crystal's. The coordination there is 6.5. So it keeps its phase. It is only metastable, as another film that was found lies 1.41 eV a cell (88 meV per cation) lower in r²SCAN+rVV10, at the same lattice. Of the 81 bonds that that one's middle has as cut, it has broken 19, and it has made 9 new. As vectors they lie 0.73 Å from the crystal's. The coordination there is 6.8. So it has left its phase, as it was cut. Of the compound's crystals that we calculated, each turned and strained to fit, the nearest to its middle is polar orthorhombic (Pca2₁), with the atoms a root-mean-square 0.04 Å off, and the next is non-polar orthorhombic (Pbcn), at 0.37 Å. So it may be the same phase turned or shifted.", "energies": {"about": "The film's energy over that of its crystal and the gases, for the area of its two faces, so it's their mean. The cell takes up 6 H2O, as free molecules at 0 K.", "excess_energy_J_per_m2": {"r²SCAN+rVV10": 0.056, "r²SCAN": -0.003, "PBEsol": -0.05, "LDA": -0.322, "one-shot HSE06": 0.082}, "the_compound's_usual_phase": "monoclinic (P2₁/c)", "the_film's_energy_over_that_phase's_crystal_and_the_gases_meV_per_cation": {"r²SCAN+rVV10": 51.0, "r²SCAN": 49.0, "PBEsol": 37.8, "LDA": -53.0, "one-shot HSE06": 86.2}, "its_own_crystal's_part_of_that_meV_per_cation": {"r²SCAN+rVV10": 34.8, "r²SCAN": 50.0, "PBEsol": 52.3, "LDA": 40.1, "one-shot HSE06": 62.4}, "coverage": "8.09 × (H2O taken up) per nm²", "energy_of_the_change_from_the_bare_film_eV": {"for": "each (H2O taken up)", "r²SCAN+rVV10": -1.61, "r²SCAN": -1.469, "PBEsol": -1.415, "LDA": -1.809, "one-shot HSE06": -1.31, "methods_agree_on_the_sign": "yes"}}, "r²SCAN+rVV10_stress": {"about": "The film's stress beyond its crystal's, as the mean of its two faces. It's positive where a face would shrink, and x is along the cell's first axis.", "excess_stress_N_per_m": {"xx": -1.1, "yy": -0.31, "xy": -0.64}}, "r²SCAN+rVV10_polarisation": {"the_crystal's_bound_charge_by_formal_charges": "0.91 e on each face of the cell (39 μC/cm²), positive on the bottom", "cations'_mean_shift_against_the_anions_along_x_y_and_the_normal_A": {"in_the_crystal": [0.0, -0.201, -0.208], "in_the_film's_middle": [0.013, -0.17, -0.071]}, "about_that_shift": "The film's is the crystal's, plus the mean change in each middle cation's offset from the centre of the 8 anions that are its nearest in the unstrained crystal.", "that_shift_in_the_middle_along_the_crystal's_as_percent_of_it": 58}, "levels_eV": {"the_top's_vacuum_over_the_bottom's": {"r²SCAN+rVV10": 2.38, "r²SCAN": 2.37, "PBEsol": 2.2, "LDA": 2.24}, "about_the_edges": "Against the vacuum beside each face. The film's own edges are its last filled and first empty levels, wherever in the film they lie. The crystal's edges are those of the bulk, placed by the mean potential at the middle layers' cations, so they leave out surface states and confinement.", "the_film's_own_edges": {"r²SCAN+rVV10": {"top": {"ionisation_energy": 6.81, "electron_affinity": 3.82}, "bottom": {"ionisation_energy": 4.44, "electron_affinity": 1.45}, "gap": 3.0}, "one-shot HSE06": {"top": {"ionisation_energy": 7.62, "electron_affinity": 3.34}, "bottom": {"ionisation_energy": 5.25, "electron_affinity": 0.97}, "gap": 4.29}}, "the_crystal's_edges": {"r²SCAN+rVV10": {"top": {"ionisation_energy": 7.51, "electron_affinity": 3.13}, "bottom": {"ionisation_energy": 5.14, "electron_affinity": 0.76}, "gap": 4.38}, "one-shot HSE06": {"top": {"ionisation_energy": 8.26, "electron_affinity": 2.65}, "bottom": {"ionisation_energy": 5.89, "electron_affinity": 0.28}, "gap": 5.6}}, "change_in_the_crystal's_ionisation_energy_from_the_bare_film_as_the_faces'_mean": {"r²SCAN+rVV10": -0.46, "one-shot HSE06": -0.46, "methods_agree_on_the_sign": "yes"}}, "r²SCAN+rVV10_structure": {"about": "Coordinations are Hoppe's effective ones, with their weighted bond lengths. An anion's charge is Bader's, with its hydrogens'. A face's anions are those down to 1.2 Å under its outer layer of cations.", "space_group_within_0.05_A": "P1", "its_cut_leaves_two_like_faces": false, "the_crystal": {"coordination": 6.8, "bond_A": 2.148, "bader_charge_e": 2.68, "anions": ["4 O on 3 cations at 2.12 Å, -1.33 e", "4 O on 4 cations at 2.19 Å, -1.35 e"]}, "layers_of_cations_from_the_top": {"coordination": [6.2, 6.5, 6.3, 6.5, 6.5, 6.6, 6.7, 6.8], "bond_A": [2.13, 2.139, 2.129, 2.14, 2.134, 2.145, 2.137, 2.148], "bader_charge_e": [2.7, 2.69, 2.68, 2.69, 2.68, 2.69, 2.67, 2.7]}, "spacings_between_them_A": [1.887, 1.846, 1.857, 1.845, 1.848, 1.87, 1.659], "their_changes_from_the_crystal's_percent": [3.1, 0.9, 1.5, 0.8, 1.0, 2.2, -9.4], "each_face's_anions_and_any_foreign_ones_inside": {"top": ["2 O on 3 cations at 2.11 Å, -1.31 e", "2 OH on 1 cation at 2.09 Å, -0.68 e", "2 OH on 2 cations at 2.17 Å, -0.70 e", "1 OH2 on 1 cation at 2.34 Å, +0.00 e"], "bottom": ["2 O on 3 cations at 2.11 Å, -1.32 e", "2 OH on 1 cation at 2.13 Å, -0.70 e", "1 OH on 2 cations at 2.19 Å, -0.70 e", "1 OH on 3 cations at 2.30 Å, -0.70 e", "1 OH2 on 1 cation at 2.22 Å, -0.02 e"]}, "cell_A": [[5.062, 0.0, 0.0], [0.0, 7.325, 0.0], [0.0, 0.0, 31.9]], "fractional_positions": {"H": "0.9254 0.3294 0.7805; 0.4849 0.0389 0.7702; 0.4202 0.6661 0.7675; 0.3117 0.2186 0.7631; 0.1205 0.9309 0.7358; 0.0717 0.5076 0.7250; 0.6094 0.7788 0.2721; 0.8412 0.3287 0.2654; 0.8167 0.9944 0.2447; 0.0579 0.8483 0.2395; 0.4436 0.9801 0.2256; 0.2443 0.5852 0.2195", "O": "0.4956 0.1717 0.7669; 0.5112 0.7712 0.7567; 0.0104 0.3184 0.7536; 0.9474 0.9563 0.7245; 0.0604 0.5907 0.7004; 0.5588 0.4665 0.7004; 0.5072 0.0048 0.6912; 0.0517 0.2278 0.6653; 0.4599 0.7275 0.6446; 0.9444 0.8338 0.6407; 0.5162 0.2576 0.6354; 0.9547 0.4855 0.6063; 0.5296 0.9825 0.5863; 0.0548 0.0954 0.5814; 0.4787 0.5189 0.5801; 0.0544 0.7464 0.5471; 0.4754 0.2468 0.5291; 0.9474 0.3613 0.5232; 0.5296 0.7714 0.5217; 0.9475 0.0076 0.4901; 0.5325 0.5028 0.4695; 0.4676 0.0330 0.4660; 0.0589 0.6200 0.4640; 0.0675 0.2708 0.4332; 0.4780 0.7738 0.4131; 0.5494 0.2723 0.4075; 0.9493 0.8766 0.4075; 0.9879 0.5206 0.3616; 0.4884 0.5417 0.3588; 0.0731 0.1528 0.3549; 0.5434 0.0168 0.3471; 0.0969 0.8180 0.3200; 0.4613 0.3105 0.3005; 0.6110 0.6860 0.2941; 0.9680 0.3129 0.2876; 0.5309 0.9955 0.2522; 0.1540 0.6342 0.2434; 0.0193 0.9829 0.2420", "Zr": "0.7478 0.2198 0.7065; 0.6989 0.7454 0.7003; 0.2709 0.4746 0.6484; 0.2682 0.0043 0.6401; 0.7479 0.7361 0.5904; 0.7373 0.2667 0.5824; 0.2688 0.9934 0.5315; 0.2719 0.5248 0.5249; 0.7433 0.2497 0.4738; 0.7376 0.7860 0.4669; 0.2763 0.5038 0.4168; 0.2761 0.0367 0.4080; 0.7456 0.7692 0.3576; 0.7242 0.2955 0.3499; 0.2362 0.5549 0.3048; 0.2371 0.0719 0.2987"}}, "notes_on_the_results": {"doubts": ["By formal charges, the crystal's polarisation and any moved ions leave over 11 μC/cm² on each face. So its energy and stress include those of the field and the changed polarisation throughout it, and aren't its faces' own.", "Any faces with which it leaves its phase are passed over, so its faces needn't be those that it has at other thicknesses.", "The bare film that its change counts from is only metastable, 0.24 J/m² over one that has left the phase, in r²SCAN+rVV10.", "No barrier towards the lower film was calculated, so this one may only rest on a shoulder on the way there."]}, "run_times": ["a crystal's r²SCAN+rVV10 relaxation in VASP, with steps from PET-MAD, 10 runs (12 to 24 atoms): 274 to 1,537 s each on 16 vCPUs (AMD EPYC, Intel Xeon).", "a search of the faces with the learned potential PET-MAD, 6 runs (48 to 66 atoms): 233 to 1,670 s each on 16 vCPUs (AMD EPYC, Intel Xeon).", "a film's r²SCAN+rVV10 relaxation in VASP, with steps from PET-MAD, 18 runs (48 to 66 atoms): 327 to 2,246 s each on 16 vCPUs (AMD EPYC, Intel Xeon).", "relaxations with the learned potential PET-MAD, 9 runs (48 to 66 atoms): 41 to 98 s each on 8 vCPUs (AMD EPYC, Intel Xeon).", "a film's single points in VASP, in r²SCAN+rVV10, r²SCAN, PBEsol and the LDA, with Bader's charges by critic2, 2 runs (48 to 66 atoms): 723 to 730 s each on 16 vCPUs (AMD EPYC, Intel Xeon).", "a film's one-shot HSE06 single point in VASP, after one in r²SCAN+rVV10, 2 runs (48 to 66 atoms): 880 to 1,060 s each on 16 vCPUs (AMD EPYC, Intel Xeon).", "a crystal's single points in VASP, in r²SCAN+rVV10, r²SCAN, PBEsol and the LDA, with Bader's charges by critic2 (12 atoms): 180 s on 8 vCPUs (AMD EPYC).", "a crystal's one-shot HSE06 single point in VASP, after one in r²SCAN+rVV10, 3 runs (12 atoms): 143 to 197 s each on 8 vCPUs (AMD EPYC, Intel Xeon).", "a crystal's single points in VASP, in r²SCAN+rVV10, r²SCAN, PBEsol and the LDA, with Bader's charges by critic2, 2 runs (12 atoms): 179 to 240 s each on 16 vCPUs (AMD EPYC).", "a film's HSE06 single point in VASP, after one in r²SCAN+rVV10 (48 atoms): 4,817 s on 32 vCPUs (Intel Xeon).", "a crystal's HSE06 single point in VASP, after one in r²SCAN+rVV10 (12 atoms): 1,358 s on 32 vCPUs (AMD EPYC).", "a crystal's r²SCAN+rVV10 relaxation in VASP, with steps from PET-MAD, 2 runs (12 atoms): 330 to 446 s each on 8 vCPUs (Intel Xeon).", "a molecule's r²SCAN+rVV10 relaxation in VASP, and its single points in the other functionals (3 atoms): 457 s on 16 vCPUs (AMD EPYC)."]}